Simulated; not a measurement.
{"formula": "ZnTiO3", "space_group": "R3c", "property": "point defect", "of": {"defect": "Cl on O's site"}, "method": {"name": "r²SCAN supercell at one k-point, searched from several starting structures in PBEsol, relaxed in VASP, given its energies by single points in our DFT code, corrected for its size, and set against HSE06's band edges", "program": "VASP 6.6.1 for the supercells' structures, with our DFT code for their energies, our DFT code for the band edges and the permittivity, and pydefect 0.10.1 for the correction", "known_error": "Twenty donors' levels were 0.15 eV from measured ones on average, but the seven deeper than 0.1 eV were 0.4 off and the worst 1.4; formation energies were 0.5 eV off for Schottky and Frenkel pairs, nearly all in halides, and a like calculation of neutral oxygen vacancies was 0.8 eV off. All those tests but the oxygen vacancies' had VASP's energies for the supercells, and not our DFT code's. The cells weren't relaxed again in our DFT code, which would usually change the energies only slightly."}, "notes": ["Charges from +1 to −1 were calculated, in a supercell of 80 atoms whose images lie 10.2 Å apart. There, at one mean-value k-point, away from Γ, VASP relaxed eight defect structures with PBEsol, and then, with r²SCAN, the best at each charge that the defect held. A relaxation stops, often at its first step in the second functional, once it is predicted to gain under 4 meV more in the first or 8 meV in the second, and that gain is counted. One that runs out of steps may have up to 50 meV left. The size correction (after Kumagai and Oba) uses a static permittivity of 28 to 37 by axis.", "Only the nearest neighbours are listed, so longer bonds may be left out. In such a compound of Ti, HSE06's gap may be too wide as well as too narrow, and the levels' depths err with it. The edges' error also passes into the formation energies of charged states, and of those with a shallow or localised carrier.", "The remaining notes are on the crystal's structure and ground state.", "A real form can lie above another if it is made at high pressure or temperature. DFT can also misrank two forms, as r²SCAN puts rutile above anatase, and hcp Co above bcc.", "In a wide-gap oxide of Ti, V, Nb, Ta, Mo or W, the gap in r²SCAN is typically 0 to 15% below the measured edge of absorption, by our tests."], "caution": "Some of these results are doubtful; see the notes after them.", "structure": {"cell": {"a": 5.083, "c": 13.752}, "sites": [["Zn", "6a", 0, 0, 0], ["Ti", "6a", 0, 0, 0.2204], ["O", "18b", 0.0429, 0.3434, 0.2829]], "relaxed_in": "r²SCAN", "starting_structure": "a calculated one from the Materials Project"}, "values": {"host_band_gap_eV": 4.57, "stable_charges": [1], "further_charges_may_be_stable": true, "transition_levels": [], "formation_energy_with_fermi_level_at_valence_band_top_eV": {"+1": -1.13}, "formation_energy_with_fermi_level_in_mid_gap_eV": 1.16, "growth_for_these_energies": {"favours_the_defect": "most", "chemical_potentials_from_elements_at_0_K_eV": {"Cl": -2.07, "O": -3.27}, "in_equilibrium_with": ["the phases into which the crystal would decompose, in its place", "elemental Zn", "solid Zn₂Ti₃O₈ from the Materials Project", "solid ZnCl₂ from the Materials Project"]}}, "ground_state": {"method": "r²SCAN", "program": "our DFT code", "energy_above_hull_meV_per_atom": 35, "magnetic_order": "none"}, "notes_on_the_results": {"notes": ["Aligned by the mean electrostatic potential, HSE06's valence-band top lies 0.78 eV below r²SCAN's, and its conduction-band bottom 0.54 eV above r²SCAN's, whose gap is 3.25 eV with the supercell's settings. Unless it is said below, a deep level stays put while those edges move, so its depth changes by that edge's shift.", "The formation energies and levels are from single points in our DFT code with r²SCAN, at the same k-point, on the structures that VASP relaxed: the perfect cell's and the defect's at a charge of +1, and also as the trapped electron distorts it. The elements' energies are our DFT code's too, as the chemical potentials are. The structures, the spins, the orbitals that decide which states count and the relaxation that follows a capture are VASP's. So are r²SCAN's own gap and band edges above, and the energy by which the perfect crystal traps a carrier, which therefore compares only roughly with the energies here.", "It isn't known whether the defect can turn negative.", "At a charge of +1, it has 2 Zn at 2.23 to 2.47 Å and 2 Ti at 2.34 to 2.41 Å, where O had 2 Ti at 1.86 to 2.12 Å and 2 Zn at 2.01 to 2.24 Å. At a charge of 0 the defect has the localised electron. 77% of its orbital is on one Ti. The Ti's 5 bonds to O, of 1.82 to 2.14 Å, change by between −0.04 and +0.17 Å, and its bond to Cl, of 2.41 Å, hardly changes.", "These energies put the crystal 35 meV per atom above its competing phases of other formulas, so it is taken as level with them, which narrows the chemical potentials' range or fixes them.", "The following capture's numbers are only for information, and aren't settled, since the energy of one of its two charges isn't. At a charge of 0 the defect can capture a hole from the valence-band top, which frees 4.10 eV. The atoms then move, by 1.6 amu^½ Å in mass-weighted distance, and give 0.77 eV to phonons, so the emission peaks at 3.33 eV. Of that relaxation, 0.29 eV is the correction for the cell's size, mostly for the ions' polarisation beyond it. The motion and its forces are only those within the cell. By the forces that set off that motion, the phonons' mean energy is 75 meV, and so the Huang–Rhys factor is 10. That makes the band 0.57 eV wide at half its height in the cold, and 0.60 eV at 300 K. The two states' parabolas cross 3.6 eV up, which is the classical barrier to capture without light. Any error in HSE06's gap passes into these energies.", "At a charge of −1 the extra electrons spread widely from each of the search's usual starting structures that settled in PBEsol, whose conduction band lies too low. A DX centre isn't ruled out.", "An electron traps itself beside it by 0.49 eV, and in the perfect crystal by 0.46 eV, both by VASP, so the defect hardly binds it, and the energy and levels at a charge of 0 aren't counted.", "These numbers aren't settled, and are only for information. With the Fermi level at the valence-band top, the formation energy came out at 2.98 eV at a charge of 0. A localised carrier's energy is from an orbital of the distorted cell without it, and moves with its band edge from r²SCAN to HSE06. Counted from the valence-band top, the runs put the level (+1/0) at 4.10 eV.", "Cl₂ and O₂ are taken as no richer than at 1000 K and 1 bar, and all else is at 0 K. With the Fermi level less than 1.13 eV above the valence-band top its energy is below zero, so it would form until it had pushed the Fermi level back.", "The remaining notes are on the crystal's structure and ground state.", "Another structure of this formula, one from the Materials Project in space group R-3, lies 26 meV per atom below the crystal."]}, "run_times": {"this_property": ["Our DFT code, r²SCAN single point, 4 runs: from 6 s (10 atoms, 108 k-points) to 29 s (80 atoms, 1 k-point) on 4 vCPUs (Intel Xeon), summing to 80 s.", "Our DFT code, HSE06 single point with band energies (10 atoms, 4×4×4 k-mesh, bands at 2 k-points): 19 s on 16 vCPUs (AMD EPYC).", "Our DFT code, r²SCAN single point with band energies, 2 runs (10 atoms, 6×6×6 k-mesh): 6 s (bands at 18 k-points) and 11 s (bands at 4 k-points) on 4 vCPUs (AMD EPYC).", "Our DFT code, r²SCAN DFPT Γ-point phonons, permittivity and Born charges with their ground state (10 atoms, 108 k-points, further k-points of its own for the field's response): 24 s on 4 vCPUs (AMD EPYC 9R45).", "pydefect, finite-size charge corrections, 11 runs: 2 to 3 s each on 4 vCPUs (AMD EPYC), summing to 28 s.", "Its runs, timed or not, include those on the perfect crystal, and any on an element, but not those behind its hull of competing phases."]}}